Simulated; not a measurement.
{"formula": "MoSb2S", "space_group": "C2/m", "property": "relaxed structure and formation energy", "method": {"name": "r²SCAN", "program": "dft", "known_error": "On compounds other than oxides and halides in our tests, it missed measured formation enthalpies by 0.06 eV per atom and volumes by 1.6% on average. Its competing phases and elements may have used any of our builds. Put on one zero, their energies agreed within 0.13 meV per atom in nine of ten, but about one magnetic run in fifty ended in another state."}, "notes": ["A learned potential took the relaxation's first steps, and DFT finished it. No distortion of lower symmetry was looked for, except any that an order of spins or orbitals brings, so the crystal may be unstable against one.", "The values with spin–orbit coupling rest on a further run, with no atom moved. All the others leave it out.", "The hull is built from a list of measured and predicted phases of these elements, in the same method. Most of those were relaxed by a learned potential and then loosely by DFT, which in a few left the potential's cell as it was.", "In our tests the cohesive energies of 22 transition metals missed by 0.4 eV per atom on average, and a compound carries its elements' errors in proportion.", "The states at the Fermi level are averaged over about 0.1 eV.", "A label such as Mo1 counts that element's sites, in the structure's order.", "The formation energy is relative to bcc Mo, rhombohedral Sb and orthorhombic S₈."], "structure": {"cell": {"a": 36.885, "b": 6.446, "c": 6.583, "beta": 94.29}, "sites": [["Mo", "4i", 0.122, 0, 0.3278], ["Mo", "4i", 0.3779, 0, 0.6715], ["Mo", "8j", 0.1279, 0.2505, 0.6671], ["Sb", "4i", 0.0109, 0, 0.7971], ["Sb", "4i", 0.0863, 0, 0.9222], ["Sb", "4i", 0.4137, 0, 0.078], ["Sb", "4i", 0.4893, 0, 0.2032], ["Sb", "8j", 0.1629, 0.2503, 0.0729], ["Sb", "8j", 0.2389, 0.2256, 0.203], ["S", "4i", 0.1714, 0, 0.5831], ["S", "4i", 0.3285, 0, 0.4174], ["S", "8j", 0.0784, 0.25, 0.4125]], "relaxed_in": "r²SCAN", "before_relaxation": {"source": "a measured one from the Crystallography Open Database", "space_group": "C2/m", "cell": {"a": 36.157, "b": 6.382, "c": 6.538, "beta": 95.09}, "sites": [["Mo", "4i", 0.1218, 0, 0.3264], ["Mo", "4i", 0.3782, 0, 0.6729], ["Mo", "8j", 0.1281, 0.2502, 0.673], ["Sb", "4i", 0.0088, 0, 0.7917], ["Sb", "4i", 0.0859, 0, 0.9219], ["Sb", "4i", 0.4142, 0, 0.0781], ["Sb", "4i", 0.4913, 0, 0.2085], ["Sb", "8j", 0.1642, 0.2505, 0.0778], ["Sb", "8j", 0.2411, 0.2224, 0.2086], ["S", "4i", 0.1729, 0, 0.5847], ["S", "4i", 0.327, 0, 0.4154], ["S", "8j", 0.077, 0.2503, 0.415]]}}, "values": {"formation_energy_eV_per_atom": -0.402, "energy_above_hull_meV_per_atom": 0, "cohesive_energy_eV_per_atom": 3.82, "band_gap_eV": 0.0, "states_at_fermi_level_per_eV_per_atom": 0.15, "unenhanced_sommerfeld_coefficient_mJ_per_K2_per_mol_of_atoms": 0.36, "density_g_per_cm3": 6.32, "volume_Å3_per_atom": 24.39, "magnetic_order": "none", "formation_energy_with_spin_orbit_eV_per_atom": -0.4, "band_gap_with_spin_orbit_eV": 0.0, "states_at_fermi_level_with_spin_orbit_per_eV_per_atom": 0.16, "dimensions_of_bonding": 3, "is_polar": false, "nearest_neighbours_Å": {"Mo–S": 2.37, "Sb–Sb": 2.84}, "neighbours": {"Mo1, Mo2 and Mo3": "3 S at 2.37 to 2.38 Å, 4 Mo (2 at 2.74 to 2.75 and 2 at 3.22 to 3.23 Å) and 3 Sb at 2.84 to 2.89 Å", "Sb1 and Sb4": "4 Sb (2 at 2.84 to 2.85 and 2 at 3.22 Å, the nearest two 94° apart)", "Sb2, Sb3 and Sb5": "5 Sb (1 at 2.84 to 2.87 and 4 at 3.22 to 3.34 Å) and 3 Mo at 2.84 to 2.89 Å", "Sb6": "3 Sb (2 at 2.87 and 1 at 2.91 Å) [trigonal pyramid]", "S1, S2 and S3": "3 Mo at 2.37 to 2.38 Å"}, "lowest_mixture_of_other_formulas": [{"formula": "Mo2SbS2", "space_group": "P2_1/m", "share_of_atoms": 0.625, "formation_energy_eV_per_atom": -0.608, "structure_is_from": "the Materials Project"}, {"formula": "Sb", "share_of_atoms": 0.375}], "energy_above_that_mixture_meV_per_atom": -22}, "measured": ["Measured at an unlisted temperature: a = 36.157 Å, b = 6.382 Å, c = 6.538 Å and β = 95.09° (Lee and Kleinke, European Journal of Inorganic Chemistry, page 591, 2002; COD 4031564). The relaxed volume is 3.9% larger. In the measured cell, the relaxed fractional coordinates put every atom within 0.09 Å of its measured place.", "Measured: volume 23.48 Å³/atom (diffraction)."], "notes_on_the_results": {"notes": ["Through its 3 S, each Mo shares edges with 2 Mo, and corners with 2 Mo (Mo–S–Mo 85 to 86°). That count leaves out Sb.", "Another structure of this formula, one built by analogy with a form of MoSb₂Se, in space group P2_1/c, lies 1 meV per atom below the crystal, which counts as a tie, and has nearly the same volume.", "The relaxed crystal is itself among the listed phases, one from the Materials Project, and the Materials Project or the COD lists a sample in its space group.", "No moments survive from a start with parallel spins."]}, "run_times": {"relaxation_and_ground_state": ["The learned potential PET-MAD, first guess at the structure, which DFT may not use (32 atoms): 15 s on 4 vCPUs (AMD EPYC).", "r²SCAN single point, 3 runs (32 atoms): from 13 s (49 k-points, light settings) to 25 s (49 k-points, spin-polarised, light settings) on 16 vCPUs (AMD EPYC), summing to 62 s.", "r²SCAN relaxation, 2 runs (32 atoms): 41 s (49 k-points, 9 steps) and 53 s (120 k-points, 5 steps) on 16 vCPUs (AMD EPYC).", "r²SCAN single point with band energies (32 atoms, 60 k-points, bands at 99 k-points): 66 s on 16 vCPUs (AMD EPYC).", "r²SCAN single point with density of states (32 atoms, 25 k-points, 200-point k-mesh for the density of states): 36 s on 16 vCPUs (AMD EPYC).", "r²SCAN+SOC single point with density of states (32 atoms, 25 k-points, 200-point k-mesh for the density of states): 1.7 min on 16 vCPUs (AMD EPYC).", "Together these used 97 vCPU-minutes."]}}